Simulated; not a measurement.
{"material": "amorphous SiO₂/largely crystalline HfO₂ with an oxide layer of 50% Be and 50% Cs", "family": "dipole layers between amorphous silica and largely crystalline hafnia", "design": {"dopant": "Cs", "codopant": "Be", "share": 50}, "added_cations_1e14_per_cm2": {"Be": 3.63, "Cs": 3.63}, "method": "Learned potentials made this structure. NEP89 quenched the two films, and PET-MAD relaxed them, and then, with every mass set to 25 u, melted the middle of the stack at 5000 K, held it at 3200 K for 4.5 ps, cooled it to 1400 K in 9 ps and then to 100 K, and relaxed it. r²SCAN at 500 eV (PAW, Γ point, dipole correction) then relaxed it for up to 12 steps, towards 0.12 eV/Å. Atoms tagged 0 stayed where the potentials put them, and those tagged 2 moved as one body. The undoped stacks' and crystalline oxides' values were calculated beforehand in the DFT code, with the same PAW files. A threshold shift is the vacuum step of a blank, which is the same stack with a layer of HfO₂, less this stack's.", "check_against_measurements": "This method missed its check: for six elements, differences between mean shifts were 0.32 V off, where 0.25 was allowed and predicting no change gives 0.44. That supports a large change's direction, and not its size. The other quantities are unchecked. No measured shift was compared for Be. No measured shift was compared for Cs.", "limits": "There is no silicon channel, gate metal or fixed charge, and the layer was put at the interface by hand. The potentials have no explicit long-range electrostatics. PET-MAD's energies favour large dipoles more than r²SCAN's do, so it probably exaggerates differences between layers. The slab's free faces can set its gap. The melt's height is fixed by an assumed volume for each oxide, which the added thickness mostly repeats.", "note": "This is one small glass. Its step scatters from glass to glass by 0.6 to 1.2 V, depending on the layer, so only the mean of many is a prediction. A state's shares are as the DFT code divides it among the atoms, and another division would give other shares.", "zero_of_the_shifts": "The blank only adds HfO₂ to HfO₂, which should shift nothing, yet its vacuum step lies 0.26 ± 0.05 V from that of the stack with no layer, for an unknown cause. So the zero of these shifts is unsure by about that much, and those from the blank were mostly more negative than the measured ones.", "threshold_shift_of_all_cells_V": {"mean": -1.373, "standard_error": 0.101, "cells": 124, "mean_from_the_stack_with_no_layer": -1.105}, "r2SCAN": {"vacuum_step_hafnia_less_silica_eV": -0.742, "slab_gap_eV": 4.424, "highest_filled_state_shares": {"Si": 0.0, "O": 0.95, "Hf": 0.04, "Be": 0.0, "Cs": 0.0}, "lowest_empty_state_shares": {"Si": 0.0, "O": 0.39, "Hf": 0.61, "Be": 0.0, "Cs": 0.0}, "threshold_shift_V": -1.233, "largest_force_left_eV_per_angstrom": 0.485, "dopants": {"Be": {"effective_coordination_number": 3.15, "oxygen_bond_angstrom": 1.59, "share_of_its_oxygens_on_Si": 0.8, "share_of_its_oxygens_on_Hf": 0.3}, "Cs": {"effective_coordination_number": 8.11, "oxygen_bond_angstrom": 3.19, "share_of_its_oxygens_on_Si": 0.75, "share_of_its_oxygens_on_Hf": 0.41}}, "Si_O_Si_bridges": 42, "oxygens_on_one_Si": 12, "O_O_bonds": 0}, "structure_from_the_learned_potentials": {"cell_angstrom": [10.5, 10.5, 29.0], "elements": "Si Si O O O Si O Si Si O O Si O O Si O O O O O O Si O O Si Si Si Si O O O Si O O O O Si O Si O O O O O Si O O O Si O O Si O Si O O Si O O O Si O Si O O O O O Si O Si O O O O Hf O Hf O Hf O O Hf O Hf Hf O O Hf O O O Hf O Hf O Hf O O O Hf O Hf O Hf Hf O Hf O O O O O O O O O O O O Hf O O O O Hf Hf O O Hf O O O Hf Hf Hf O Hf O O Hf O O O Be Be Cs O O O Be Cs O O Be Cs O Cs", "tags": "01101100010001111011011010111101100111011111110010010011101000001100010021211111222212222112121221111122111221211121212122121212122221222111221111111111111111", "positions_angstrom": [[5.265, 9.789, 6.261], [7.507, 5.807, 9.292], [9.866, 7.912, 12.314], [4.364, 3.748, 6.666], [8.575, 5.335, 10.377], [1.063, 4.962, 12.798], [2.082, 4.79, 7.317], [4.171, 7.804, 8.275], [0.012, 1.104, 6.988], [1.323, 3.101, 16.38], [4.382, 6.175, 7.994], [0.307, 8.926, 5.997], [2.952, 1.602, 7.471], [7.332, 3.038, 13.671], [7.0, 9.923, 14.757], [6.741, 5.325, 12.399], [5.91, 7.913, 12.435], [5.263, 8.869, 7.639], [1.451, 6.488, 13.054], [7.315, 0.888, 15.292], [6.665, 4.502, 8.787], [2.92, 9.366, 10.664], [1.805, 2.917, 9.221], [0.81, 10.486, 6.1], [7.654, 2.445, 15.203], [8.231, 9.89, 6.234], [9.704, 8.563, 13.789], [4.821, 8.961, 13.105], [0.549, 4.247, 14.177], [9.318, 2.448, 15.251], [0.596, 0.721, 8.486], [5.858, 6.508, 11.668], [0.066, 4.474, 11.618], [3.448, 6.298, 5.625], [4.139, 8.991, 5.335], [5.812, 10.141, 13.631], [10.478, 3.606, 15.569], [6.638, 3.022, 10.997], [2.056, 1.378, 8.804], [3.95, 8.336, 14.273], [9.245, 8.444, 9.77], [9.518, 4.564, 16.442], [6.401, 6.708, 10.14], [4.31, 6.013, 11.836], [10.193, 5.245, 10.229], [2.455, 4.149, 12.372], [1.498, 8.148, 5.206], [10.365, 4.466, 8.793], [6.487, 3.703, 12.5], [6.758, 9.815, 5.575], [2.825, 8.132, 7.416], [5.757, 3.493, 9.674], [8.307, 6.558, 8.086], [2.994, 7.885, 5.808], [3.838, 8.301, 9.777], [2.754, 0.317, 9.855], [3.9, 4.439, 11.788], [8.932, 0.849, 6.625], [8.324, 9.413, 13.907], [9.318, 9.075, 5.307], [3.603, 5.219, 6.886], [0.397, 2.699, 6.878], [4.455, 2.186, 7.273], [5.073, 0.924, 6.436], [4.337, 4.017, 10.281], [0.471, 6.61, 10.182], [5.297, 2.321, 8.672], [10.45, 8.149, 7.415], [1.056, 3.74, 7.986], [3.917, 9.667, 11.941], [9.045, 8.014, 8.244], [8.076, 9.159, 7.666], [2.167, 5.772, 23.735], [2.096, 8.37, 16.157], [9.163, 5.772, 23.731], [9.148, 8.686, 18.546], [5.509, 7.18, 19.447], [3.969, 5.85, 19.663], [0.427, 9.993, 18.09], [7.269, 0.69, 19.69], [9.156, 2.962, 23.791], [2.162, 0.521, 23.741], [0.414, 1.813, 23.369], [0.418, 0.56, 21.785], [9.167, 3.806, 18.289], [9.169, 9.651, 22.271], [9.168, 0.523, 23.742], [0.413, 3.286, 21.982], [3.915, 7.062, 23.367], [7.486, 9.986, 18.148], [5.657, 9.897, 20.066], [5.664, 8.212, 23.794], [7.339, 6.171, 19.643], [5.66, 0.521, 23.727], [2.06, 8.695, 18.197], [7.423, 0.554, 21.785], [2.166, 4.399, 22.264], [9.159, 4.774, 20.082], [0.286, 7.525, 18.159], [2.247, 4.622, 20.164], [5.788, 3.315, 18.278], [3.918, 4.617, 18.089], [9.16, 4.397, 22.265], [7.401, 5.808, 21.785], [0.481, 6.157, 19.679], [3.953, 0.723, 19.519], [4.422, 7.506, 16.884], [5.658, 4.402, 22.267], [2.167, 2.964, 23.792], [9.121, 7.327, 20.037], [2.165, 8.214, 23.793], [2.247, 1.874, 19.775], [2.158, 9.854, 20.065], [5.604, 1.917, 19.775], [7.419, 8.532, 21.982], [7.751, 2.349, 18.649], [5.66, 5.77, 23.746], [9.186, 10.154, 20.109], [3.903, 0.552, 21.78], [0.619, 4.787, 18.322], [5.666, 9.643, 22.264], [5.657, 2.962, 23.792], [9.903, 7.741, 15.188], [3.916, 8.528, 21.974], [7.578, 7.489, 18.032], [3.91, 1.812, 23.361], [2.135, 3.343, 18.362], [3.912, 3.276, 21.966], [5.674, 4.627, 20.109], [7.414, 7.061, 23.369], [0.418, 8.532, 21.972], [0.419, 5.809, 21.78], [7.407, 3.282, 21.972], [0.549, 0.707, 19.691], [0.418, 7.066, 23.363], [2.166, 9.65, 22.265], [3.919, 5.805, 21.783], [5.767, 8.623, 17.871], [3.904, 9.78, 18.072], [2.39, 7.146, 19.473], [7.41, 1.815, 23.363], [9.17, 8.212, 23.794], [3.952, 2.152, 17.922], [7.3, 4.841, 18.173], [0.881, 8.263, 15.228], [1.1, 7.964, 12.575], [3.569, 5.081, 15.247], [0.002, 2.324, 18.718], [6.657, 3.163, 16.266], [0.811, 9.107, 13.861], [10.351, 7.928, 10.709], [7.422, 6.171, 15.358], [4.881, 3.597, 12.817], [1.543, 8.754, 11.22], [3.603, 8.117, 15.743], [2.589, 0.932, 14.623], [6.463, 8.969, 15.91], [7.179, 10.314, 10.484]]}, "structure_after_r2SCAN": {"cell_angstrom": [10.5, 10.5, 29.0], "elements": "Si Si O O O Si O Si Si O O Si O O Si O O O O O O Si O O Si Si Si Si O O O Si O O O O Si O Si O O O O O Si O O O Si O O Si O Si O O Si O O O Si O Si O O O O O Si O Si O O O O Hf O Hf O Hf O O Hf O Hf Hf O O Hf O O O Hf O Hf O Hf O O O Hf O Hf O Hf Hf O Hf O O O O O O O O O O O O Hf O O O O Hf Hf O O Hf O O O Hf Hf Hf O Hf O O Hf O O O Be Be Cs O O O Be Cs O O Be Cs O Cs", "tags": "01101100010001111011011010111101100111011111110010010011101000001100010021211111222212222112121221111122111221211121212122121212122221222111221111111111111111", "positions_angstrom": [[5.265, 9.789, 6.261], [7.502, 5.811, 9.262], [9.898, 8.164, 12.513], [4.364, 3.748, 6.666], [8.572, 5.361, 10.354], [1.159, 5.063, 12.628], [2.082, 4.79, 7.317], [4.171, 7.804, 8.275], [0.012, 1.104, 6.988], [1.606, 3.385, 16.23], [4.382, 6.175, 7.994], [0.307, 8.926, 5.997], [2.952, 1.602, 7.471], [7.644, 3.362, 13.491], [7.087, 10.37, 14.563], [6.831, 5.547, 12.288], [6.054, 8.145, 12.216], [5.263, 8.869, 7.639], [1.457, 6.604, 12.934], [7.194, 1.371, 15.095], [6.665, 4.502, 8.787], [2.9, 9.379, 10.643], [1.802, 2.915, 9.217], [0.81, 10.486, 6.1], [7.867, 2.832, 15.058], [8.231, 9.89, 6.234], [9.89, 9.136, 13.833], [4.971, 9.112, 12.996], [0.772, 4.229, 13.951], [9.501, 2.648, 15.228], [0.596, 0.721, 8.486], [5.934, 6.699, 11.547], [0.118, 4.498, 11.53], [3.448, 6.298, 5.625], [4.139, 8.991, 5.335], [5.912, 10.394, 13.392], [10.748, 3.764, 15.39], [6.688, 3.104, 10.976], [2.056, 1.378, 8.804], [4.4, 8.361, 14.268], [9.296, 8.471, 9.76], [9.888, 4.941, 16.076], [6.408, 6.793, 9.999], [4.401, 6.192, 11.763], [10.188, 5.288, 10.188], [2.567, 4.318, 12.202], [1.498, 8.148, 5.206], [10.365, 4.466, 8.793], [6.631, 3.925, 12.414], [6.758, 9.815, 5.575], [2.825, 8.132, 7.416], [5.775, 3.497, 9.659], [8.307, 6.558, 8.086], [2.994, 7.885, 5.808], [3.813, 8.31, 9.77], [2.758, 0.33, 9.852], [4.031, 4.608, 11.733], [8.932, 0.849, 6.625], [8.487, 9.978, 13.783], [9.318, 9.075, 5.307], [3.603, 5.219, 6.886], [0.397, 2.699, 6.878], [4.455, 2.186, 7.273], [5.073, 0.924, 6.436], [4.396, 4.103, 10.244], [0.476, 6.644, 10.154], [5.297, 2.321, 8.672], [10.45, 8.149, 7.415], [1.056, 3.74, 7.986], [3.844, 9.65, 11.958], [9.045, 8.014, 8.244], [8.076, 9.159, 7.666], [2.708, 6.47, 23.359], [2.56, 9.288, 15.87], [9.704, 6.47, 23.356], [9.715, 9.32, 17.957], [6.076, 7.888, 19.246], [4.47, 6.61, 19.235], [0.983, 10.673, 17.702], [7.834, 1.35, 19.297], [9.697, 3.66, 23.415], [2.703, 1.219, 23.365], [0.955, 2.511, 22.993], [0.959, 1.258, 21.409], [9.644, 4.45, 18.008], [9.71, 10.349, 21.896], [9.709, 1.221, 23.367], [0.954, 3.984, 21.607], [4.456, 7.759, 22.991], [7.962, 10.657, 17.727], [6.208, 10.552, 19.668], [6.205, 8.909, 23.418], [7.898, 6.865, 19.286], [6.201, 1.219, 23.352], [2.695, 9.322, 17.962], [7.964, 1.252, 21.409], [2.707, 5.097, 21.888], [9.68, 5.484, 19.75], [0.94, 8.188, 17.789], [2.761, 5.301, 19.775], [6.223, 4.028, 17.999], [4.428, 5.301, 17.729], [9.701, 5.095, 21.889], [7.942, 6.506, 21.409], [1.003, 6.835, 19.308], [4.452, 1.461, 19.193], [4.419, 8.146, 17.14], [6.199, 5.099, 21.892], [2.708, 3.662, 23.416], [9.686, 8.011, 19.533], [2.706, 8.912, 23.417], [2.728, 2.538, 19.481], [2.718, 10.537, 19.708], [6.135, 2.575, 19.429], [7.96, 9.23, 21.606], [8.253, 3.007, 18.29], [6.201, 6.467, 23.37], [9.7, 10.783, 19.679], [4.444, 1.25, 21.404], [1.1, 5.476, 17.898], [6.206, 10.341, 21.888], [6.198, 3.66, 23.416], [10.14, 8.876, 15.483], [4.457, 9.226, 21.598], [8.028, 8.166, 17.671], [4.451, 2.51, 22.985], [2.571, 3.994, 18.109], [4.453, 3.974, 21.59], [6.162, 5.33, 19.742], [7.955, 7.759, 22.993], [0.959, 9.23, 21.596], [0.96, 6.507, 21.404], [7.948, 3.98, 21.597], [1.039, 1.322, 19.32], [0.959, 7.763, 22.987], [2.707, 10.348, 21.89], [4.46, 6.503, 21.407], [6.247, 9.356, 17.781], [4.468, 10.587, 17.716], [2.856, 7.845, 19.36], [7.951, 2.513, 22.987], [9.711, 8.91, 23.419], [4.388, 2.864, 17.627], [7.815, 5.514, 17.838], [1.196, 9.234, 15.218], [1.067, 8.103, 12.574], [3.51, 5.682, 15.019], [0.453, 3.041, 18.619], [6.942, 3.742, 16.019], [1.025, 9.493, 13.668], [10.509, 8.034, 10.62], [7.807, 6.646, 15.07], [5.028, 3.82, 12.798], [1.468, 8.785, 11.107], [3.952, 8.629, 15.704], [3.677, 1.627, 14.896], [6.566, 9.411, 15.721], [7.606, 10.548, 10.603]]}, "run_times": ["melt and quench of 2 cells with the learned potential PET-MAD, 64 runs (158 atoms): 2,095 to 4,221 s each on 4 vCPUs (AMD EPYC, Intel Xeon).", "r²SCAN relaxation, 125 runs (158 atoms): 93 to 1,151 s each on 16 vCPUs (AMD EPYC, Intel Xeon).", "HSE06 single point, 4 runs (158 atoms): 336 to 896 s each on 16 vCPUs (AMD EPYC, Intel Xeon)."]}